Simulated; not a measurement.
{"formula": "K2PaNbO6", "space_group": "P4mm", "property": "Bader charges", "method": {"name": "r²SCAN, with Bader's analysis of the density", "program": "our DFT code", "known_error": "In our tests on over 100 crystals, our DFT code's and VASP's mean charges of an element differed by 0.01 e in the median, and by about 0.3 e at most, in perchlorates, where our DFT code's match a calculation with all the electrons."}, "notes": ["Sites are numbered by element in the order of the structure's list, and are given only where an element's atoms differ by 0.05 e or more.", "A Bader charge is not an oxidation state: in a salt it's usually smaller, and in an alloy it also counts how the atoms share the space.", "Our own script averages the atoms' charges, and gives any maximum of the density on a bond between two like atoms of a non-metal or metalloid to those atoms.", "The values leave out spin–orbit coupling.", "The remaining notes are on the crystal's structure and ground state.", "Few compounds of Pa have been made, so a missing competing phase is likelier than usual.", "Where empty 5f levels set the gap, that in r²SCAN can be far narrower than a hybrid functional's, and we haven't tested it against measurement.", "With spin–orbit coupling a gap in r²SCAN is usually too narrow, so it needn't be nearer the real one than the gap without."], "structure": {"cell": {"a": 5.865, "c": 4.332}, "sites": [["K", "2c", 0.5, 0, 0], ["Pa", "1a", 0, 0, 0.4778], ["Nb", "1b", 0.5, 0.5, 0.5361], ["O", "1a", 0, 0, 0.9765], ["O", "1b", 0.5, 0.5, 0.9537], ["O", "4d", 0.2623, 0.2623, 0.4689]], "relaxed_in": "r²SCAN", "starting_structure": "a calculated one from the Alexandria database"}, "values": {"mean_charges_e": {"K": 0.85, "Pa": 2.96, "Nb": 2.82, "O": -1.25}, "charges_of_unlike_sites_e": {"O1": -1.27, "O2": -1.17, "O3": -1.26}, "mean_basin_volumes_Å3": {"K": 17.5, "Pa": 15.5, "Nb": 9.5, "O": 14.8}}, "ground_state": {"method": "r²SCAN", "program": "our DFT code", "energy_above_hull_meV_per_atom": 9, "magnetic_order": "none"}, "run_times": {"this_property": ["Our DFT code, r²SCAN single point with Bader charges (10 atoms, 250 k-points): 26 s on 4 vCPUs (Intel Xeon)."]}}